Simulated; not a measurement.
{"formula": "Tl2Co3RuF12", "space_group": "C2/m", "property": "magnetic ground state among collinear orders", "method": {"name": "r²SCAN+U (U = 2.3 eV on Co)", "program": "dft", "known_error": "On oxides and halides with a U in our tests, it told rightly whether a magnet has a net moment or is an antiferromagnet in 158 of 184, missed measured ordered moments by 0.3 μB on average, and gave an order to 10 of 11 that really have none. Its competing phases and elements may have used any of our builds. Put on one zero, their energies agreed within 0.13 meV per atom in nine of ten, but about one magnetic run in fifty ended in another state."}, "notes": ["The moments are spins alone, and a site's is that within a sphere whose radius is about 0.4 of its atom's shortest bond. That holds only a third to three quarters of a 4d or 5d ion's spin.", "A label such as Co2 counts that element's sites, in the structure's order.", "The values with spin–orbit coupling rest on a further run, with no atom moved and the spins started along c. All the others leave it out.", "The magnetic orders were compared without spin–orbit coupling, which is strong on Ru, and can change which is lowest."], "caution": "Some of these results are doubtful; see the notes after them.", "structure": {"cell": {"a": 12.768, "b": 7.414, "c": 7.53, "beta": 124.67}, "sites": [["Tl", "4i", 0.3601, 0, 0.7203], ["Co", "2a", 0, 0, 0], ["Co", "4e", 0.25, 0.25, 0], ["Ru", "2c", 0, 0, 0.5], ["F", "4i", 0.069, 0, 0.3274], ["F", "4i", 0.3173, 0, 0.0356], ["F", "8j", 0.1209, 0.1873, 0.6678], ["F", "8j", 0.1253, 0.195, 0.0704]], "relaxed_in": "r²SCAN+U (U = 2.3 eV on Co)", "starting_structure": "a calculated one from the Alexandria database"}, "values": {"magnetic_order": "ferrimagnetic", "kind_of_order_is_decided_in_this_method": false, "net_moment_μB_per_formula_unit": 1.0, "magnetisation_T": 0.04, "site_moments_μB": {"Co2": 2.61, "Co1": -2.63, "Ru": -1.17, "F1": -0.06, "F3": -0.05, "F2": 0.06}, "with_spin_orbit": {"sizes_of_spin_moments_μB": {"Co": 2.61, "Ru": 1.16}, "net_spin_moment_μB_per_formula_unit": 1.0}, "without_it_on_the_same_k_points": {"sizes_of_spin_moments_μB": {"Co": 2.62, "Ru": 1.17}, "net_spin_moment_μB_per_formula_unit": 1.0}, "list_of_orders": [{"order": "the ground state's order (spins opposed in 2/3 of the Co–Co pairs at 3.65 Å, 2/3 of the Co–Ru pairs at 3.74 Å and 2/3 of the Co–Co pairs at 6.32 Å)", "energy_meV_per_magnetic_atom": -1.2}, {"order": "spins opposed in 2/3 of the Co–Co pairs at 3.65 Å, 1/3 of the Co–Ru pairs at 3.74 Å and 2/3 of the Co–Co pairs at 6.32 Å", "energy_meV_per_magnetic_atom": -1.1}, {"order": "spins opposed in 2/3 of the Co–Co pairs at 3.65 Å, 1/3 of the Co–Ru pairs at 3.74 Å and 1/3 of the Co–Co pairs at 6.32 Å", "energy_meV_per_magnetic_atom": -0.7}, {"order": "parallel spins", "energy_meV_per_magnetic_atom": 0}, {"order": "Co opposed to Ru (spins opposed in none of the Co–Co pairs at 3.65 Å, all of the Co–Ru pairs at 3.74 Å and none of the Co–Co pairs at 6.32 Å)", "energy_meV_per_magnetic_atom": 1.4}]}, "ground_state": {"method": "r²SCAN+U", "program": "dft", "energy_above_hull_meV_per_atom": 51}, "notes_on_the_results": {"notes": ["By their coarse meshes of k-points, the list's energies can be several meV off.", "The crystal's relaxation moved far from the starting structure.", "The crystal's relaxation began in space group R-3m with 18 atoms in the primitive cell, and didn't keep that symmetry.", "The magnetic order is undecided, since the lowest states are too close to rank with confidence. One of them has opposed spins and no net moment, and the values are for another. Spins are opposed in all of the Co1–Co2 pairs at 3.69 Å and in none of the Co2–Co2 pairs at 3.71 Å.", "This is the lowest state found from ten collinear starts. The list's distances and energies, per Co or Ru atom, are from rougher runs with fewer k-points, on the structure to which parallel spins first relaxed. With the two compared states relaxed and with the full k-points, this state lies 5.7 meV per Co or Ru atom below parallel spins. The gap depends on the order: in r²SCAN+U and on the same k-points, another state, with opposed spins and no net moment, has a gap that is 0.14 eV wider. The list leaves out further states, from −0.5 up.", "Parallel spins gain 10.2 meV per Co or Ru atom by a distortion that changes the crystal's symmetry, to which an opposed order led, and the comparison allows for that.", "The electrons with a U may settle in several states, and this is the lowest that a search found in this cell.", "The crystal has moments on Ru, which has no U, and in our tests on such compounds the gap in r²SCAN+U was typically a third of HSE06's."]}}